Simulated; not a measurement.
{"formula": "KNO3", "space_group": "R3m", "property": "relaxed structure and formation energy", "method": {"name": "r²SCAN", "program": "dft", "known_error": "On oxides and halides in our tests, it missed measured formation enthalpies by 0.07 eV per atom and volumes by 1% on average. Its competing phases and elements may have used one too. Put on one zero, their energies agreed within 0.13 meV per atom in nine of ten, but about one magnetic run in fifty ended in another state."}, "notes": ["A learned potential took the relaxation's first steps, and DFT finished it. No distortion of lower symmetry was looked for, except any that an order of spins or orbitals brings, so the crystal may be unstable against one.", "The hull is built from a list of measured and predicted phases of these elements, in the same method. Most of those were relaxed by a learned potential and then loosely by DFT, which in a few left the potential's cell as it was.", "The formation energy is relative to bcc K, N₂ molecules and O₂ molecules.", "The gap in r²SCAN is typically 20 to 30% too narrow, by our tests."], "structure": {"cell": {"a": 5.446, "c": 8.827}, "sites": [["K", "3a", 0, 0, 0], ["N", "3a", 0, 0, 0.4362], ["O", "9b", 0.1329, 0.8671, 0.4348]], "relaxed_in": "r²SCAN", "before_relaxation": {"source": "a measured one from the Crystallography Open Database", "space_group": "R3m", "cell": {"a": 5.47, "c": 8.992}, "sites": [["K", "3a", 0, 0, 0], ["N", "3a", 0, 0, 0.4383], ["O", "9b", 0.1314, 0.8686, 0.4372]]}}, "values": {"formation_energy_eV_per_atom": -1.056, "energy_above_hull_meV_per_atom": 0, "cohesive_energy_eV_per_atom": 3.89, "band_gap_eV": 3.62, "gap_is_direct": true, "least_direct_gap_eV": 3.62, "density_g_per_cm3": 2.22, "volume_Å3_per_atom": 15.11, "magnetic_order": "none", "dimensions_of_bonding": 3, "is_polar": true, "nearest_neighbours_Å": {"N–O": 1.25, "K–O": 2.79}, "neighbours": {"K": "9 O (3 at 2.79 and 6 at 2.88 Å)", "N": "3 O at 1.25 Å", "O": "1 N at 1.25 Å and 3 K (1 at 2.79 and 2 at 2.88 Å)"}, "lowest_mixture_of_other_formulas": [{"formula": "K2(NO2)(NO3)", "space_group": "P1", "share_of_atoms": 0.9, "formation_energy_eV_per_atom": -1.013, "structure_is_from": "Alexandria"}, {"formula": "O2", "space_group": "C2/m", "share_of_atoms": 0.1, "formation_energy_eV_per_atom": -0.028, "structure_is_from": "the Materials Project"}], "energy_above_that_mixture_meV_per_atom": -142}, "measured": ["Measured at 298 K: a = 5.470 Å and c = 8.992 Å (Freney et al., Acta Crystallographica B, 2009; COD 2104621). The relaxed volume is 2.7% smaller. In the measured cell, the relaxed fractional coordinates put every atom within 0.02 Å of its measured place.", "Measured on KNO3 (Pnma): cohesive energy 1804.1 kJ/mol (enthalpy of atomisation at 298 K).", "Measured on KNO3 (Pnma): cohesive energy 3.7396 eV per atom (298 K).", "Measured on KNO3 (Pnma): cohesive energy 1804.1 kJ/mol, or 3.7396 eV per atom (enthalpy of atomisation at 298 K).", "Measured on KNO3 (Pnma): density 2.109 g/cm³ (specific gravity).", "Measured on KNO3 (α, Pnma): density 2.11 g/cm³ (289 K).", "Measured on KNO3 (orthorhombic, Pnma): density 2.109 g/cm³ (289 K).", "Measured on KNO3 (Pnma): formation enthalpy -492.5 kJ/mol (298 K).", "Measured on KNO3 (Pnma): formation enthalpy -1.025 eV/atom (298.15 K, National Bureau of Standards evaluation of thermochemical measurements).", "Measured on KNO3 (niter, Pnma): formation enthalpy -494.5 kJ/mol, or -1.025 eV/atom (298 K).", "Measured: volume 15.92 Å³/atom (diffraction).", "Measured: volume 15.04 Å³/atom (123 K, diffraction)."], "notes_on_the_results": {"notes": ["Another structure of this formula, a measured one (COD 9012754) in space group Pnma, lies 3 meV per atom below the crystal, which counts as a tie, and its volume is about 3% larger.", "The relaxed crystal is itself among the listed phases, one from the Materials Project, and the Materials Project or the COD lists a sample in its space group.", "No moments survive from a start with parallel spins.", "The band gap is direct, at the zone-boundary point k = (0, 0, 1.5). Here k is in the reciprocal axes of the conventional cell."]}, "run_times": {"relaxation_and_ground_state": ["r²SCAN single point, 2 runs (5 atoms): 10 s (175 k-points, spin-polarised) and 10 s (9×9×9 k-mesh) on 4 vCPUs (AMD EPYC).", "r²SCAN relaxation (5 atoms, 175 k-points, 7 steps): 11 s on 4 vCPUs (AMD EPYC).", "r²SCAN single point with band energies, 2 runs (5 atoms, 175 k-points): 7 s (bands at 3 k-points) and 8 s (bands at 99 k-points) on 4 vCPUs (AMD EPYC).", "Together these used 3.1 vCPU-minutes."]}}